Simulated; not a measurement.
{"formula": "AgZn2GaO4", "space_group": "I-42m", "property": "piezoelectric response", "method": {"name": "r²SCAN, from the Berry phases and stresses of strained cells, the Born charges and the vibrations at Γ, at 0 K", "program": "dft", "known_error": "In our tests of r²SCAN on three crystals like wurtzite, d₃₃ was 2 to 20% from the measured one, and a soft crystal's coefficients, or those whose electrons' and atoms' parts largely cancel, can be much further off."}, "notes": ["The coefficients are the independent ones of one domain, in Voigt's notation, with x along a and y in the plane of a and b. e is for a held strain, and d for a free crystal.", "The remaining notes are on the crystal's structure and ground state.", "r²SCAN puts Cu's and Ag's filled d levels too high, so such a compound's gap is typically 0.8 to 1.5 eV too narrow, and can close."], "values": {"largest_longitudinal_e_C_per_m2": 0.74, "largest_longitudinal_d_pC_per_N": 9.5, "largest_shear_d_pC_per_N": 18.0, "size_of_hydrostatic_d_pC_per_N": 0.0, "largest_longitudinal_g_mV_m_per_N": 97.0, "largest_thickness_coupling_k2_percent": 3.1, "largest_shear_thickness_coupling_k2_percent": 11.5, "largest_clamped_film_e31f_C_per_m2": 0.85, "largest_harvesting_figure_GPa": 8.1, "e_C_per_m2": {"e14": -0.6, "e36": -0.72}, "d_pC_per_N": {"d14": -18.0, "d36": -13.6}, "elastic_constants_GPa": {"C11": 174, "C12": 137, "C13": 124, "C33": 137, "C44": 33.5, "C66": 53.0}}, "structure": {"cell": {"a": 4.84, "c": 8.588}, "sites": [["Ag", "2a", 0, 0, 0], ["Zn", "4d", 0, 0.5, 0.25], ["Ga", "2b", 0, 0, 0.5], ["O", "8i", 0.2091, 0.2091, 0.3637]], "relaxed_in": "r²SCAN", "starting_structure": "a calculated one from the Alexandria database"}, "ground_state": {"method": "r²SCAN", "program": "dft", "energy_above_hull_meV_per_atom": 79, "magnetic_order": "none"}, "notes_on_the_results": {"notes": ["The longitudinal e is largest in size along (x, y, z) = (0.58, 0.58, 0.58), at −0.74 C/m². Of that, +0.78 comes from the electrons with the atoms held, and −1.52 from the atoms' shifts.", "A plate's most nearly longitudinal thickness vibration has a coupling k² of up to 3.1%, with the plate's normal along (x, y, z) = (0.56, 0.56, 0.61). Along it, the static permittivity with the cell held is 10.0, and the stiffness against stretching is 190 GPa. A shear thickness vibration's k² is up to 11.5%, with the normal along the lattice's [110]. Its motion is along (x, y, z) = (0.00, 0.00, 1.00), with an e of 0.60 C/m² in size and a stiffness at zero field of 33.5 GPa. The static permittivity along that normal is 9.4.", "In a film that its substrate holds in the plane, the transverse coefficient e₃₁,f, which is the charge on its faces for a stretch in the plane, is up to 0.85 C/m² in size, with the film's normal along (x, y, z) = (0.59, 0.59, 0.56). With that normal, e₃₁,f is +0.85 C/m² for a stretch along (x, y, z) = (0.71, −0.71, 0.00), against +0.75 for one across that. Of the +0.85, −0.89 comes from the electrons with the atoms held, and +1.74 from the atoms' shifts. The harvesting figure e₃₁,f²/ε is up to 8.1 GPa, with the normal along (x, y, z) = (0.59, 0.59, 0.55), where the film's relative permittivity is 10.2.", "In size, the largest longitudinal d is 9.5 pC/N, along (x, y, z) = (0.58, 0.58, 0.58). The largest voltage coefficient g of a plate with electrodes on its faces, which is d over the free crystal's permittivity, both along its normal, is 97.0 mV m/N, along (x, y, z) = (0.58, 0.58, 0.56). The largest shear coefficient of any cut is 18.0 pC/N in size, with the field along a, and the shear in the plane normal to the field. The crystal isn't polar, so an equal pressure on all sides gives no polarisation."]}, "run_times": {"this_property": ["r²SCAN DFPT Γ-point phonons, permittivity and Born charges with their ground state (8 atoms, 432 k-points, 12×12×12 k-mesh for the density and further k-points of its own for the field's response): 2.1 min on 16 vCPUs (AMD EPYC).", "r²SCAN single point with Berry-phase polarisation, 3 runs (8 atoms, 10×10×10 k-mesh): 52 to 69 s each on 4 vCPUs (AMD EPYC), summing to 3.1 min.", "r²SCAN single point with Berry-phase polarisation, 2 runs (8 atoms, 10×10×10 k-mesh): 31 s each on 16 vCPUs (AMD EPYC).", "Together these used 62 vCPU-minutes."]}}